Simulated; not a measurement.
{"formula": "K2SiO3", "space_group": "P2_1/c", "property": "relaxed structure and ground state", "method": {"name": "vdW-DF-cx", "program": "VASP 6.6.1", "in_general": "The crystal is relaxed with density functional theory in VASP, a plane-wave PAW code, using vdW-DF-cx, a nonlocal van der Waals functional, with spin. DFT starts from a learned potential's guess (PET-MAD or PET-OMat) where that lies near the starting structure, and from the starting structure too where the guess goes far. A few collinear magnetic orders are tried wherever a moment survives, and the relaxation keeps the starting symmetry unless such an order lowers it. All this is at 0 K, for perfectly ordered crystals, without zero-point energy, spin–orbit coupling or a Hubbard U. VASP gives the energies, forces and stresses, and our own optimiser moves the atoms and the cell, with the stress corrected for the finite cutoff."}, "values": {"volume_Å3_per_atom": 16.73, "density_g_per_cm3": 2.55, "formation_energy_eV_per_atom": -2.42, "band_gap_eV": 4.08, "least_direct_gap_eV": 4.09, "magnetic_order": "none"}, "structure": {"cell": {"a": 6.27, "b": 12.791, "c": 15.736, "beta": 107.41}, "sites": [["K", "4e", 0.022, 0.1137, 0.4188], ["K", "4e", 0.1126, 0.1171, 0.8599], ["K", "4e", 0.111, 0.6971, 0.2998], ["K", "4e", 0.2712, 0.5844, 0.5285], ["K", "4e", 0.3452, 0.5035, 0.7801], ["K", "4e", 0.4222, 0.6447, 0.996], ["Si", "4e", 0.1733, 0.1181, 0.6364], ["Si", "4e", 0.2736, 0.1512, 0.1021], ["Si", "4e", 0.472, 0.246, 0.2874], ["O", "4e", 0.0625, 0.5839, 0.8505], ["O", "4e", 0.1011, 0.0621, 0.1145], ["O", "4e", 0.1294, 0.2351, 0.5837], ["O", "4e", 0.2721, 0.7317, 0.6553], ["O", "4e", 0.2861, 0.0395, 0.5817], ["O", "4e", 0.3068, 0.1955, 0.338], ["O", "4e", 0.3544, 0.1417, 0.7383], ["O", "4e", 0.394, 0.1306, 0.0268], ["O", "4e", 0.4746, 0.1696, 0.2001]], "relaxed_in": "vdW-DF-cx", "starting_structure": "a measured one from the Crystallography Open Database", "before_relaxation": {"space_group": "P2_1/c", "cell": {"a": 6.27, "b": 12.808, "c": 15.788, "beta": 107.47}, "sites": [["K", "4e", 0.0203, 0.1136, 0.4194], ["K", "4e", 0.1092, 0.1185, 0.8619], ["K", "4e", 0.1189, 0.6938, 0.3005], ["K", "4e", 0.2738, 0.5856, 0.5283], ["K", "4e", 0.3442, 0.5062, 0.7802], ["K", "4e", 0.4253, 0.645, 0.9961], ["Si", "4e", 0.1718, 0.1206, 0.6372], ["Si", "4e", 0.2729, 0.1506, 0.1034], ["Si", "4e", 0.467, 0.245, 0.2875], ["O", "4e", 0.0604, 0.5869, 0.8501], ["O", "4e", 0.1018, 0.0627, 0.1131], ["O", "4e", 0.1327, 0.2363, 0.5846], ["O", "4e", 0.28, 0.7324, 0.655], ["O", "4e", 0.2825, 0.0426, 0.5838], ["O", "4e", 0.3049, 0.1966, 0.3375], ["O", "4e", 0.3492, 0.1441, 0.7373], ["O", "4e", 0.3991, 0.1306, 0.0325], ["O", "4e", 0.4681, 0.1689, 0.2026]]}}, "measured": ["Measured at an unlisted temperature: a = 6.270 Å, b = 12.808 Å, c = 15.788 Å and β = 107.47° (Revue de Chimie Minerale 18, 593, 1981; COD 1530995). The relaxed volume is 0.4% smaller. In the measured cell, the relaxed fractional coordinates put every atom within 0.09 Å of its measured place."], "notes_on_the_results": {"notes": ["Relaxed K₂SiO₃: space group P2_1/c, 72 atoms in the primitive cell, 16.73 Å³ per atom, 2.55 g/cm³", "Neighbours: K1 has 6 O at 2.69 to 2.92 Å. K2 has 6 O (5 at 2.70 to 2.79 and 1 at 3.19 Å). K3 has 6 O at 2.62 to 2.95 Å [2 more O at 3.48 to 3.57 Å]. K4 has 5 O at 2.57 to 2.86 Å [1 more O at 3.48 Å]. K5 has 6 O at 2.57 to 2.79 Å [1 more O at 3.47 Å]. K6 has 8 O at 2.74 to 3.60 Å, 2 K at 3.36 and 3.46 Å and 1 Si at 3.52 Å [1 more O at 4.10 Å]. Si1, Si2 and Si3 have 4 O at 1.61 to 1.69 Å [SiO₄ tetrahedron, angles 103 to 118°]. O1, O5 and O6 have 1 Si at 1.61 to 1.62 Å and 5 K at 2.57 to 3.19 Å. O2 has 1 Si at 1.62 Å and 5 K at 2.71 to 2.76 Å. O3 has 2 Si at 1.69 Å (133° apart) and 5 K (2 at 2.83 to 2.92 and 3 at 3.48 to 3.60 Å). O4 has 1 Si at 1.61 Å and 5 K (4 at 2.72 to 2.90 and 1 at 3.33 Å). O7 and O9 have 2 Si at 1.69 Å (130 to 131° apart) and 2 K at 2.62 to 2.79 Å. O8 has 1 Si at 1.61 Å and 4 K at 2.57 to 3.16 Å. The shortest Si–Si distance is 3.06 Å and K–Si 3.23 Å.", "Formation energy: −2.420 eV per atom, from bcc K (space group Im-3m), Si (space group Fd-3m) and O₂ molecules.", "Magnetism: no moments survive from a start with parallel spins.", "Band gap (vdW-DF-cx): 4.08 eV, indirect, from the zone-boundary point k = (0, 0.5, 0.5) to Γ. The least direct gap is 4.09 eV, at Γ. Here k is in the reciprocal axes of the conventional cell."]}, "run_times": {"this_calculation": ["The learned potential PET-MAD, first guess at the structure, which DFT may not use (72 atoms): 20 s on 4 vCPUs (AMD EPYC).", "VASP, vdW-DF-cx single point, 2 runs (72 atoms): 7.4 min (4 k-points, spin-polarised, light settings) and 13 min (20 k-points) on 32 vCPUs.", "The learned potential PET-OMat, finite-difference Hessian to precondition DFT's relaxation (72 atoms): 22 s on 4 vCPUs (Intel Xeon).", "VASP, vdW-DF-cx relaxation (72 atoms, 4 k-points, 5 steps): 29 min on 32 vCPUs (Intel Xeon).", "VASP, vdW-DF-cx single point with band energies (72 atoms, 8 k-points, bands at 57 k-points): 57 min on 32 vCPUs (Intel Xeon).", "Together these used 57 vCPU-hours."]}}